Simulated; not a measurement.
{"formula": "Y2Si2O7", "space_group": "P2_1/c", "property": "spin–orbit splittings at the band edges", "method": {"name": "r²SCAN with spin–orbit coupling", "program": "dft", "known_error": "In our tests on 11 semiconductors with no atom heavier than tellurium, r²SCAN's split-off energies were typically 5% under the measured ones (in Carrier and Wei, arXiv:cond-mat/0403409), while its gaps are usually too narrow, and its spin splittings have had only one test against measurement (Sakano et al., arXiv:1205.3005)."}, "notes": ["The bands, and so the gap, were made self-consistent with spin–orbit coupling, with no atom moved.", "The crystal has an inversion, which with time reversal keeps every level twofold, so no band's spins are split.", "Coordinates of k are in the reciprocal axes of the conventional cell.", "The remaining notes are on the crystal's structure and ground state.", "The gap in r²SCAN is typically 20 to 30% too narrow, by our tests."], "structure": {"cell": {"a": 4.701, "b": 10.852, "c": 5.594, "beta": 96.08}, "sites": [["Y", "4e", 0.388, 0.1507, 0.5927], ["Si", "4e", 0.1404, 0.6118, 0.3566], ["O", "2a", 0, 0, 0], ["O", "4e", 0.1179, 0.2018, 0.2512], ["O", "4e", 0.2944, 0.5514, 0.1348], ["O", "4e", 0.3772, 0.6823, 0.5399]], "relaxed_in": "r²SCAN", "starting_structure": "a calculated one from the Materials Project"}, "values": {"r²SCAN_gap_without_the_coupling_eV": 5.62, "r²SCAN_gap_with_the_coupling_eV": 5.62, "valence_top_at": "zone-boundary point k = (0.5, 0, 0)", "conduction_bottom_at": "Γ", "valence_spin_splitting_meV": 0, "valence_spin_splitting_coefficient_α_eV_Å": 0, "conduction_spin_splitting_meV": 0, "conduction_spin_splitting_coefficient_α_eV_Å": 0}, "ground_state": {"method": "r²SCAN", "program": "dft", "energy_above_hull_meV_per_atom": 0, "magnetic_order": "none"}, "notes_on_the_results": {"notes": ["Without the coupling, neither edge is a threefold level that lies clear of the other bands, so no split-off energy is given."]}, "run_times": {"this_property": ["r²SCAN+SOC single point with band energies (22 atoms, 40 k-points, with a search for the band edges): 3.3 min on 16 vCPUs (AMD EPYC)."]}}